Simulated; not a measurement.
{"formula": "Na2IrO3", "space_group": "C2/m", "property": "relaxed structure and ground state", "method": {"name": "r²SCAN+D3", "program": "dft", "in_general": "The crystal is relaxed with density functional theory in a plane-wave PAW code, using r²SCAN+D3, with spin. That is r²SCAN, a meta-GGA functional, with the D3(BJ) correction for dispersion forces. DFT starts from a learned potential's guess (PET-MAD or PET-OMat) where that lies near the starting structure, and from the starting structure too where the guess goes far. A few collinear magnetic orders are tried wherever a moment survives, and the relaxation keeps the starting symmetry unless such an order lowers it. All this is at 0 K, for perfectly ordered crystals, without zero-point energy, spin–orbit coupling or a Hubbard U. D3 adds an attraction between pairs of atoms, whose strength goes by their elements and their numbers of neighbours. It is used with Becke–Johnson damping and without its three-body term. D4 has one, but its pair terms differ too, since they depend on charges and have other fitted numbers. In the binding between layers, chains or molecules, that difference outweighed the triples in about half of 38 crystals that we compared. For some elements the pairs' strength can change abruptly with the number of neighbours, which put steps of up to 75 meV per atom in the energies of their measured crystals as we scaled the cells. Such steps turned up with Cr, Mn, Fe, Co, Ni, Ge, Mo, Tc, Ru, Pd, In, Sn, W, Re, Tl and Pb, though seldom with some of them.", "caveats": ["The ground state's runs didn't search the filling of the open d or f shell, so a state of lower energy, perhaps with a gap, may have been missed."]}, "caution": "Some of these results are doubtful; see the notes after them.", "structure": {"cell": {"a": 5.45, "b": 9.417, "c": 5.5, "beta": 109.65}, "sites": [["Na", "2a", 0, 0, 0], ["Na", "2d", 0, 0.5, 0.5], ["Na", "4g", 0, 0.341, 0], ["Ir", "4h", 0, 0.167, 0.5], ["O", "4i", 0.2041, 0, 0.7084], ["O", "8j", 0.2456, 0.1843, 0.293]], "relaxed_in": "r²SCAN+D3", "starting_structure": "a calculated one from the Materials Project", "before_relaxation": {"space_group": "C2/m", "cell": {"a": 5.477, "b": 9.47, "c": 5.533, "beta": 109.67}, "sites": [["Na", "2a", 0, 0, 0], ["Na", "2d", 0, 0.5, 0.5], ["Na", "4g", 0, 0.3405, 0], ["Ir", "4h", 0, 0.1669, 0.5], ["O", "4i", 0.204, 0, 0.709], ["O", "8j", 0.2453, 0.1843, 0.2928]]}}, "values": {"volume_Å3_per_atom": 11.08, "density_g_per_cm3": 7.15, "formation_energy_eV_per_atom": -1.41, "band_gap_eV": 0.0, "magnetic_order": "antiferromagnetic", "net_spin_moment_μB_per_formula_unit": 0.0, "largest_atomic_spin_moment_μB": 0.45}, "notes_on_the_results": {"notes": ["Relaxed Na₂IrO₃: space group C2/m, 12 atoms in the primitive cell, 11.08 Å³ per atom, 7.15 g/cm³", "Neighbours: Na1 has 6 O (2 at 2.24 and 4 at 2.44 Å) [NaO₆ octahedron, angles 80 to 100°]. Na2 has 6 O at 2.27 Å [NaO₆ octahedron, angles 80 to 100°]. Na3 has 6 O (2 at 2.26, 2 at 2.38 and 2 at 2.47 Å) [NaO₆ octahedron, angles 78 to 102°]. Ir has 6 O (4 at 2.03 and 2 at 2.04 Å) [IrO₆ octahedron, angles 79 to 95°]. O1 has 2 Ir at 2.04 Å and 4 Na (1 at 2.24, 1 at 2.27 and 2 at 2.38 Å). O2 has 2 Ir at 2.03 Å (101° apart) and 4 Na at 2.26 to 2.47 Å. The shortest Na–Na distance is 2.99 Å, Na–Ir 3.14 Å and Ir–Ir 3.14 Å.", "Formation energy: −1.410 eV per atom, from bcc Na (space group Im-3m), fcc Ir (space group Fm-3m) and O₂ molecules.", "Magnetism: undecided, since the lowest states are too close to rank with confidence. One has a net moment of 1.0 μB per formula unit, and the results here are for another, which is antiferromagnetic, with no net moment. Spins are parallel out to 5.44 Å, and opposed in all of the Ir–Ir pairs at 5.48 Å and in all at 5.50 Å. The spins form alternating (001) layers, 5.2 Å apart. The moments within atomic spheres, whose radii are about 0.4 of each atom's shortest bond and so grow with it, are Ir ±0.45, O1 ±0.10, O2 ±0.12 μB.", "This is the lowest state found from 14 collinear starts. On the structure relaxed from parallel spins, rougher runs with fewer k-points give the states these energies in meV per Ir, by the share of Ir–Ir pairs that are opposed: this order (none at 3.14 Å, none at 5.44 Å and all at 5.48 Å), −0.7; parallel, 0; 1/3 at 3.14 Å, 2/3 at 5.44 Å and all at 5.48 Å, +37; 1/3 at 3.14 Å, 2/3 at 5.44 Å and none at 5.48 Å, +38. With the full k-points, and relaxed only where that promised a gain, this state lies 1.0 meV per Ir below parallel spins. Relaxing this order promised next to no gain, so its structure is the one to which the parallel start relaxed. The list leaves out further states, from +38 up.", "Band gap (r²SCAN+D3): none, or under 0.05 eV, as the valence and conduction bands touch or nearly do. The density of states at the Fermi level, averaged over about 0.1 eV, is 0.14 per eV per atom."]}, "run_times": {"this_calculation": ["r²SCAN+D3 single point, 9 runs (12 atoms): from 6 s (135 k-points, light settings) to 19 s (135 k-points, spin-polarised, light settings) on 4 vCPUs (AMD EPYC), summing to 1.7 min.", "r²SCAN+D3 single point, 15 runs (spin-polarised): from 5 s (24 atoms, 81 k-points, light settings) to 34 s (48 atoms, 48 k-points, light settings) on 16 vCPUs (AMD EPYC), summing to 2.6 min.", "r²SCAN+D3 relaxation (12 atoms, 288 k-points, spin-polarised, 6 steps): 19 s on 16 vCPUs (AMD EPYC).", "r²SCAN+D3 single point with band energies, 3 runs (24 atoms, 405 k-points, spin-polarised): from 38 s (bands at 244 k-points) to 63 s (bands at 18 k-points) on 16 vCPUs, summing to 2.3 min.", "s-dftd3, D3 dispersion energies at several volumes (12 atoms): 1 s on 4 vCPUs (AMD EPYC).", "Together these used 91 vCPU-minutes."]}}